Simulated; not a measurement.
{"formula": "ScInVCl6", "space_group": "P-31c", "property": "magnetocrystalline anisotropy and orbital moments", "method": {"name": "r²SCAN with spin–orbit coupling, in the projected form, by second variation", "program": "dft", "known_error": "On insulators with first-row d³ or high-spin d⁵ ions in our tests, it missed the measured anisotropy by up to 0.35 meV per magnetic atom. On eight of those in the DFT code, second variation missed by up to 0.13 meV, which was half of that crystal's measured value, and gave the wrong sign for one with a tiny anisotropy. r²SCAN has no unique form for spins that can tilt. On 60 random magnets with small cells, in the DFT code but with older PAW data and coarser k-meshes, the spin–orbit part in its multicollinear form, which we trust less, differed from the projected form's by a median of 21%, and had the other sign for 6. In the projected form, second variation came within 10% of self-consistent runs for 56 of the 58 of those that had both."}, "notes": ["These values belong to the calculated collinear order, which may well not be the real one, and another order would have others.", "Spin–orbit coupling is added to the collinear state by second variation. In r²SCAN the spin moments within atomic spheres are V ±2.46 μB. This calculation leaves out the U, so its moments and gap differ from the ground state's. Without spin–orbit coupling, and on a rough k-mesh, the gap is about 1.7 eV.", "The anisotropy is for 0 K, and includes the dipolar energy. We haven't tested the orbital moments against measurements.", "The remaining notes are on the crystal's structure and ground state.", "In our tests on five chlorides and bromides, the gap in r²SCAN with a U was up to 1.5 eV too narrow.", "r²SCAN+U+rVV10 can choose the wrong magnetic order, or give one to a crystal that really has none."], "caution": "Some of these results are doubtful; see the notes after them.", "structure": {"cell": {"a": 6.419, "c": 13.891}, "sites": [["Sc", "2c", "1/3", "2/3", 0.25], ["In", "2b", 0, 0, 0], ["V", "2d", "2/3", "1/3", 0.25], ["Cl", "12i", 0.0001, 0.3663, 0.6472]], "relaxed_in": "r²SCAN+U+rVV10 (U = 1 eV on V)", "starting_structure": "a calculated one from the Alexandria database"}, "values": {"anisotropy_constant_MJ_per_m3": -0.0087, "anisotropy_energy_meV_per_magnetic_atom": -0.013, "easy_plane_at_right_angles_to": "c", "direction_is_clear_of_the_known_error": false, "orbital_moments_μB": {"spins along c": {"V": -0.024}, "spins along [1 −1 0]": {"V": -0.024}}}, "ground_state": {"method": "r²SCAN+U+rVV10", "program": "dft", "energy_above_hull_meV_per_atom": 21, "magnetic_order": "antiferromagnetic", "kind_of_order_is_decided_in_this_method": false}, "notes_on_the_results": {"notes": ["In the calculated order, spins are parallel out to 6.42 Å, and opposed in all of the V–V pairs at 7.87 Å and in all at 10.16 Å. The real crystal's pattern can be another.", "The spins come out lying in the plane at right angles to c. Along c they cost 0.0135 meV per magnetic atom more, so K = −0.0087 MJ/m³. K is less than semilocal functionals usually miss by in an insulator, so which direction is easier isn't settled.", "In meV per magnetic atom, the energy along [1 −1 0] less that along c is made of +0.0013 from spin–orbit coupling in second variation and −0.0147 from the dipolar fields between the atoms (without a sample's shape). Half the change in each element's spin–orbit energy is Sc −0.0011, In −0.0013, V +0.0016, Cl +0.0020. That splits what two elements cause together equally between them, and would add up to the first part if second order were exact.", "Orbital moments are means over a site's atoms, projected on orthogonalised (Löwdin) atomic orbitals, in second variation, and positive where parallel to the atom's spin.", "The dipolar part is summed over the spin density of the run without spin–orbit coupling. It leaves out each atom's field on itself, taking an atom to be all the points that lie nearest to it. With touching spheres as the atoms, it would be −0.0145 meV per magnetic atom, in place of −0.0147.", "In its projected form, r²SCAN sees the spin density only along the direction that is being tested, so a tilt of the spins away from that direction has no exchange field.", "The finest k-mesh has 256 points, with a smearing of 0.05 eV. The directions are compared by their free energies at that smearing. The PAW data and the cutoff, of 429 eV, are the defaults of the DFT code.", "The remaining notes are on the crystal's structure and ground state.", "The magnetic order is undecided, since the lowest states are too close to rank with confidence.", "The gap depends on the order: in r²SCAN+U+rVV10 and on the same k-points, another state, with a net moment of 3.0 μB per formula unit, has a gap that is 0.15 eV narrower."]}, "run_times": {"this_property": ["r²SCAN single point (18 atoms, 32 k-points, spin-polarised): 18 s on 4 vCPUs (Intel Xeon).", "NumPy and SciPy, dipolar sum over the spin density: 16 s on 4 vCPUs (Intel Xeon).", "r²SCAN single point with force-theorem magnetic anisotropy, continued from the converged state, 2 runs (18 atoms, 32 k-points, spin-polarised): 38 s and 1.9 min (256-point k-mesh for the non-self-consistent bands) on 4 vCPUs (Intel Xeon).", "Together these used 12 vCPU-minutes."]}}